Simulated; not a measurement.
{"series": "Knocking Si, kicked with any ligands of its own, off a rearranged form of amorphous SiO₂ with free OH, along the normal, after a modification (2 in the cell, or 1.4 per nm²)", "what_changes": "the modifier, and with it the site", "about": "These values are gathered from the members' own records, and the series may have further members that aren't given here. A pair of members is compared in the methods that have both. The methods disagree on it if two put it in opposite orders, each by more than any stated margin, and it's otherwise too close to tell if one is within that margin. Signs are counted likewise. A percentage is null where the mean size is within the margin. Agreement between methods doesn't show that they're right.", "quantities": [{"quantity": "the least kick that takes it off, in eV", "methods_and_checks": ["Molecular dynamics in r²SCAN in VASP, on few k-points, with each threshold found to within 3%. Where surfaces are compared, each has one site, chosen for its few bonds to the host, and beside a foreign atom if any is. It needn't be the easiest site. A group's atoms all get the same velocity, and the threshold for a recoil of just one of them could be quite different. A sample was searched again in other functionals. Three thresholds in r²SCAN were checked against electron-beam damage. A threshold's largest part is the energy to free an atom, which was checked by 24 elements' cohesive energies, without zero-point or spin–orbit terms. In r²SCAN those are a mean of 0.36 eV (6%) off, and the differences between elements 0.51 eV (25%), of which 94% have the right sign. The three thresholds meet the marks that were set beforehand, and those differences miss theirs, of 20%. Neither check has a surface of this sort, so it's unchecked."], "members": [{"member": "added HCl: SiCl(OH) from atom 71, with 2 bonds to O", "note": "Si(OH) leaves. A weaker kick tears the group apart, so this doesn't show how strongly its leading atom is held. Its own record lists doubts.", "r²SCAN": 27.1}, {"member": "added HF: SiF from atom 66, with 3 bonds to O", "note": "After a weaker kick it comes back while moving fast sideways, and might then bounce off.", "r²SCAN": 24.2}]}, {"quantity": "the frozen removal energy, in eV", "methods_and_checks": ["In VASP, on few k-points. The energy to take the kicked atoms far away with every atom frozen, theirs and the slab's, as single points on the r²SCAN structure. The slab and the free atoms are each neutral, and each the lowest that a few starting spins led to. The other methods start from r²SCAN's electronic states, and only rVV10 has long-range dispersion. Nothing relaxes, so it's more than a desorption energy. It can't be measured."], "members": [{"member": "added HCl: SiCl(OH) from atom 71, with 2 bonds to O", "note": "Its own record lists doubts.", "r²SCAN": 10.57, "r²SCAN+rVV10": 10.81, "PBEsol": 10.58, "RPBE": 9.21, "HSE06": 10.34}, {"member": "added HF: SiF from atom 66, with 3 bonds to O", "r²SCAN": 15.98, "r²SCAN+rVV10": 16.12, "PBEsol": 16.01, "RPBE": 14.55, "HSE06": 15.83}], "agreement": {"margin": 0.1, "all methods": {"on_each_member's_sign": {"agree": 2, "disagree": 0}, "on_each_pair's_order": {"agree": 1, "disagree": 0}}, "r²SCAN+rVV10 against r²SCAN": {"on_each_member's_sign": {"agree": 2, "disagree": 0}, "on_each_pair's_order": {"agree": 1, "disagree": 0}, "mean_difference": 0.19, "mean_absolute_difference_as_percent_of_the_mean_size": 1.4, "mean_absolute_difference_in_changes_between_members_as_percent_of_their_mean_size": 1.8}, "PBEsol against r²SCAN": {"on_each_member's_sign": {"agree": 2, "disagree": 0}, "on_each_pair's_order": {"agree": 1, "disagree": 0}, "mean_difference": 0.02, "mean_absolute_difference_as_percent_of_the_mean_size": 0.2, "mean_absolute_difference_in_changes_between_members_as_percent_of_their_mean_size": 0.4}, "RPBE against r²SCAN": {"on_each_member's_sign": {"agree": 2, "disagree": 0}, "on_each_pair's_order": {"agree": 1, "disagree": 0}, "mean_difference": -1.39, "mean_absolute_difference_as_percent_of_the_mean_size": 10.5, "mean_absolute_difference_in_changes_between_members_as_percent_of_their_mean_size": 1.3}, "HSE06 against r²SCAN": {"on_each_member's_sign": {"agree": 2, "disagree": 0}, "on_each_pair's_order": {"agree": 1, "disagree": 0}, "mean_difference": -0.19, "mean_absolute_difference_as_percent_of_the_mean_size": 1.4, "mean_absolute_difference_in_changes_between_members_as_percent_of_their_mean_size": 1.5}}}]}